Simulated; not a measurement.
{"formula": "NiCo2F6", "space_group": "P4_2/mnm", "property": "band gap and magnetic moments under pressure", "method": {"name": "r²SCAN+U (U = 2.4 eV on Ni and 2.3 eV on Co), from cells of slightly less and more volume with the shape and atoms relaxed, at 0 K", "program": "dft", "known_error": "In our tests of r²SCAN on nine mostly stiff crystals without moments, the gap's dE/d ln V was on average 1.0 eV from the measured one and its dE/dP 7 meV per GPa, though a soft crystal's error per GPa can be many times that, and those tests say nothing of a magnet's slopes."}, "notes": ["The remaining notes are on the crystal's structure and ground state.", "In our tests on five chlorides and bromides, the gap in r²SCAN with a U was up to 1.5 eV too narrow. We have tested no fluoride, whose gap may be several eV too narrow.", "r²SCAN+U can choose the wrong magnetic order, or give one to a crystal that really has none."], "values": {"gap_slope_with_pressure_meV_per_GPa": -13.9, "gap_slope_with_log_volume_eV": 1.64, "least_direct_gap_slope_with_log_volume_eV": 1.53, "log_moment_slope_with_log_volume": 0.06, "hydrostatic_bulk_modulus_GPa": 118}, "structure": {"cell": {"a": 4.683, "c": 9.443}, "sites": [["Ni", "2a", 0, 0, 0], ["Co", "4e", 0, 0, 0.3336], ["F", "4f", 0.3018, 0.3018, 0], ["F", "8j", 0.3048, 0.3048, 0.3359]], "relaxed_in": "r²SCAN+U (U = 2.4 eV on Ni and 2.3 eV on Co)", "starting_structure": "a calculated one from the Alexandria database"}, "ground_state": {"method": "r²SCAN+U", "program": "dft", "energy_above_hull_meV_per_atom": 0, "band_gap_eV": 3.92, "magnetic_order": "antiferromagnetic"}, "notes_on_the_results": {"notes": ["With 2% less and more volume (steps of 0.02 in ln V), and the shape and atoms relaxed, in the same magnetic order, the pressure changes by +2.47 and −2.24 GPa, which is a bulk modulus of 118 GPa. Each 1% of volume changes a by 0.40% and c by 0.19%.", "The r²SCAN+U gap changes by −33 meV when squeezed and by +32 meV when stretched, so dE/d ln V is 1.64 eV and dE/dP is −13.9 meV per GPa.", "The least direct gap changes by −32 meV when squeezed and by +29 meV when stretched, so its dE/d ln V is 1.53 eV and its dE/dP is −13.0 meV per GPa.", "The integral of the spin density's size, which is 0.86 μB per atom, changes by −0.11% when squeezed and by +0.11% when stretched, so d ln m/d ln V is 0.06."]}, "run_times": {"this_property": ["r²SCAN+U relaxation in a fixed cell, 5 runs (18 atoms, 192 k-points, spin-polarised): from 17 s (1 step) to 40 s (4 steps) on 16 vCPUs (AMD EPYC), summing to 2.0 min.", "r²SCAN+U single point with band energies, 3 runs (18 atoms, 192 k-points, bands at 43 k-points, spin-polarised): 20 to 22 s each on 16 vCPUs (AMD EPYC), summing to 63 s.", "Together these used 49 vCPU-minutes."]}}